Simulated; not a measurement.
{"formula": "EuBe3O4", "space_group": "P-62c", "property": "magnetic ordering temperature, exchange couplings and magnons", "method": {"name": "r²SCAN+U (U = 5.4 eV on Eu) linear response, with a classical Monte Carlo", "program": "The DFT code and UppASD 6.0.2", "known_error": "In our tests its ordering temperature was within a fifth of the measured one for two antiferromagnetic insulators of Eu, but up to nearly twice it for two ferromagnetic ones and for MnF₂, and 14 to 41% too low for 9 of 12 insulators of 3d elements."}, "notes": ["These values belong to the calculated collinear order, which may well not be the real one, and another order would have others.", "The spins are turned slightly, with all the electrons free to relax, and the energy is mapped on E = −Σ J e·e over pairs of unit vectors, so a positive J favours parallel spins.", "The response is on a k-mesh of 196 points, with 172 empty bands and a smearing of 0.05 eV.", "The Curie–Weiss temperature is much rougher than an ordering temperature, and can have the wrong sign where couplings compete.", "A coupling's neighbours are the number of such pairs that an atom of its first site has, on average.", "With the same couplings, quantum spins S would have mean-field and Curie–Weiss temperatures (S + 1)/S times as large as these classical ones.", "The model leaves out the spins' dipolar energy, which matters where they order at a few kelvin.", "With a U the couplings and magnons may still be too strong. Classical spins order too low, which can hide that in the temperature.", "The remaining notes are on the crystal's structure and ground state.", "r²SCAN can make the volume of a compound of divalent Eu 5% too small.", "r²SCAN puts europium's filled 4f states too high, so the real gap may be much wider than r²SCAN's.", "r²SCAN can choose the wrong magnetic order, or give one to a crystal that really has none."], "caution": "Some of these results are doubtful; see the notes after them.", "structure": {"cell": {"a": 4.574, "c": 8.908}, "sites": [["Eu", "2c", "1/3", "2/3", 0.25], ["Be", "2a", 0, 0, 0], ["Be", "4f", "1/3", "2/3", 0.571], ["O", "2d", "2/3", "1/3", 0.25], ["O", "6g", 0.3355, 0, 0]], "relaxed_in": "r²SCAN", "starting_structure": "a calculated one, made by putting other elements into a structure from the Materials Project or the Crystallography Open Database and relaxing it with the learned potential PET-OMat"}, "values": {"curie_temperature_K": 3.1, "mean_field_temperature_K": 4.0, "curie_weiss_temperature_K": 4.0, "model_keeps_the_order": true, "magnon_bandwidth_meV": 0.41, "spin_wave_stiffness_meV_Å2": 1.1, "exchange_stiffness_pJ_per_m": 0.04, "mean_spins_with_what_they_induce_μB": {"Eu": 7.0}, "chief_couplings": [{"pair": "Eu–Eu", "distance_Å": 4.57, "neighbours": 6, "J_meV": 0.12}, {"pair": "Eu–Eu", "distance_Å": 5.18, "neighbours": 6, "J_meV": 0.06}]}, "ground_state": {"method": "r²SCAN", "program": "dft", "energy_above_hull_meV_per_atom": 25, "magnetic_order": "ferromagnetic", "kind_of_order_is_decided_in_this_method": false}, "notes_on_the_results": {"notes": ["In this calculation it is an insulator.", "All of one atom's couplings add up to: Eu +1.05 meV. The model fades them out between 7 and 14 Å, and each sum is of the faded ones, though the chief couplings are given whole.", "In the model this order is stable against every small turn, so no spiral, canting or other order lies lower.", "The magnons are from linear spin-wave theory without anisotropy. Their stiffness is the geometric mean of three principal values that run from 0.88 to 1.3 meV Å².", "In our tests this response put near neighbours' couplings up to about 4 meV too far in favour of the order that it started from. With couplings as weak as these, that can decide whether the order is stable, and raise its temperature and its magnons' energies and speeds.", "The remaining notes are on the crystal's structure and ground state.", "The magnetic order is undecided, since the lowest states are too close to rank with confidence.", "The gap depends on the order: in r²SCAN and on the same k-points, another state, with opposed spins and no net moment, has a gap that is 0.07 eV wider."]}, "run_times": {"this_property": ["r²SCAN+U single point (16 atoms, 108 k-points, spin-polarised, light settings): 11 s on 4 vCPUs (Intel Xeon).", "r²SCAN+U single point with exchange couplings (16 atoms, 196 k-points, spin-polarised): 3.5 min on 16 vCPUs (Intel Xeon).", "UppASD, classical Heisenberg Monte Carlo temperature scan with the model's ground state and spin waves (2 spins and 140 couplings per cell, supercells of some thousands of spins): 18 s on 16 vCPUs (Intel Xeon).", "Together these used 61 vCPU-minutes."]}}